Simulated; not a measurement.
{"formula": "C10H10F2O4S2", "space_group": "P-1", "property": "refractive index and optical absorption", "method": {"name": "r²SCAN+rVV10 by independent particles, moved to HSE06's gap, without excitons, local fields, phonons or spin–orbit coupling", "program": "dft", "known_error": "In our tests on three crystals of molecules or rare-gas atoms the refractive index was 6 to 9% too high, partly because their relaxed cells are denser than the measured ones."}, "notes": ["Local fields, which are strong in a molecule or a molecular ion, would lower the index most along its bonds, and can halve the birefringence, though they hardly changed a carbonate's.", "The onsets rest on HSE06's gap, which is too narrow in such crystals, and leave out excitons, which lower a real edge and so take back much of that error, or reverse it. In our two tests, that gap lay 0.3 and 0.4 eV above the measured edge of absorption.", "Coordinates of k are in the reciprocal axes of the conventional cell.", "The remaining notes are on the crystal's structure and ground state.", "In a crystal of molecules, the gap in r²SCAN+rVV10 was typically 35 to 45% narrower than by G₀W₀ in our tests."], "values": {"refractive_index_at_long_wavelengths": 1.72, "electronic_permittivity": 2.95, "refractive_index_at_589_nm": 1.75, "refractive_index_at_589_nm_by_polarisation": {"at 44° from b": 1.62, "at 39° from a": 1.79, "at 30° from c": 1.82}, "birefringence_at_long_wavelengths": 0.183, "birefringence_at_589_nm": 0.206, "abbe_number": 33, "onset_of_direct_absorption_at_1_per_μm_eV": 4.98, "onset_above_band_gap_eV": 0.0, "onset_of_direct_absorption_at_10_per_μm_eV": 5.13, "direct_absorption_at_589_nm_per_μm": 0, "efficiency_of_an_ideal_solar_cell_0.5_μm_thick_by_direct_absorption_percent": 0.0}, "structure": {"cell": {"a": 5.111, "b": 7.211, "c": 15.193, "alpha": 87.77, "beta": 85.11, "gamma": 79.41}, "sites": [["C", "2i", 0.0332, 0.0616, 0.3078], ["C", "2i", 0.0836, 0.1937, 0.4502], ["C", "2i", 0.1596, 0.6851, 0.5553], ["C", "2i", 0.1467, 0.9184, 0.2399], ["C", "2i", 0.1738, 0.0712, 0.3821], ["C", "2i", 0.2119, 0.816, 0.6927], ["C", "2i", 0.2406, 0.6044, 0.0958], ["C", "2i", 0.2477, 0.5401, 0.1924], ["C", "2i", 0.3094, 0.6884, 0.6271], ["C", "2i", 0.3457, 0.7877, 0.075], ["H", "2i", 0.0394, 0.617, 0.0741], ["H", "2i", 0.2006, 0.1921, 0.5065], ["H", "2i", 0.2319, 0.5877, 0.5026], ["H", "2i", 0.1831, 0.4043, 0.2032], ["H", "2i", 0.3628, 0.8807, 0.2449], ["H", "2i", 0.3543, 0.8235, 0.0044], ["H", "2i", 0.3668, 0.4914, 0.0578], ["H", "2i", 0.4465, 0.5297, 0.2154], ["H", "2i", 0.4998, 0.5953, 0.6324], ["H", "2i", 0.4594, 0.2123, 0.9006], ["O", "2i", 0.0918, 0.6446, 0.3551], ["O", "2i", 0.1408, 0.0233, 0.9039], ["O", "2i", 0.2405, 0.2895, 0.7573], ["O", "2i", 0.2249, 0.156, 0.1079], ["S", "2i", 0.0318, 0.6953, 0.2654], ["S", "2i", 0.1214, 0.9834, 0.1227], ["F", "2i", 0.3616, 0.8237, 0.7607], ["F", "2i", 0.4074, 0.9519, 0.3875]], "relaxed_in": "r²SCAN+rVV10", "starting_structure": "a measured one from the Crystallography Open Database"}, "ground_state": {"method": "r²SCAN+rVV10", "program": "dft", "energy_above_hull_meV_per_atom": 285, "magnetic_order": "none"}, "notes_on_the_results": {"notes": ["Every transition is moved up by 0.81 eV, which makes the least direct gap 4.98 eV, as in HSE06. That is also its band gap.", "The transition across r²SCAN+rVV10's least direct gap, at the zone-boundary point k = (0.5, 0, 0), is allowed: its Kane energy 2|p|²/m is 1.07 eV, as a mean over polarisations.", "Some polarisation reaches 1 per μm at 4.98 eV, and at 5.37 eV all of them do, a spread of 0.38 eV. The first polarisation lies at 33° from a and the last at 48° from a, 81° apart.", "Up to 12 eV, the mean ε₂, smoothed by 0.1 eV, has peaks of 3.0 at 5.7 eV, 2.6 at 6.3 eV, 2.1 at 8.9 eV and 2.3 at 10.2 eV.", "The remaining notes are on the crystal's structure and ground state.", "Its volume ends 6% smaller than in the measured structure from which it began. The calculation leaves out thermal and zero-point expansion."]}, "run_times": {"this_property": ["HSE06 single point with band energies (56 atoms, 12 k-points, bands at 7 k-points): 42 s on 16 vCPUs (Intel Xeon).", "r²SCAN+rVV10 single point with independent-particle optics (56 atoms, 36 k-points, 234 bands, k·p interpolation between the k-points): 1.9 min on 16 vCPUs (Intel Xeon).", "r²SCAN+rVV10 single point with independent-particle optics (56 atoms, 36 k-points, 1 k-point for the optics, 84 empty bands): 64 s on 16 vCPUs (Intel Xeon).", "Together these used 58 vCPU-minutes."]}}